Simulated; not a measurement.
{"formula": "LiGeSe2", "space_group": "P-1", "property": "point defect", "of": {"defect": "As on Se's site", "site": ["Se", "2i", 0.2945, 0.7849, 0.3965]}, "method": {"name": "r²SCAN supercell at one k-point, searched from several starting structures in PBEsol, corrected for its size, and set against HSE06's band edges", "program": "VASP 6.6.1, with our DFT code for the band edges and the permittivity, and pydefect 0.10.1 for the correction", "known_error": "Twenty-four acceptors' levels were 0.26 eV from measured ones on average, and mostly too deep, and localised holes were up to 0.8 eV too deep; formation energies were 0.5 eV off for Schottky and Frenkel pairs, nearly all in halides, and a like calculation of neutral oxygen vacancies was 0.8 eV off."}, "notes": ["Only the nearest neighbours are listed, so longer bonds may be left out.", "The remaining notes are on the crystal's structure and ground state.", "The gap in r²SCAN is typically 20 to 30% too narrow, by our tests."], "caution": "Some of these results are doubtful; see the notes after them.", "values": {"host_band_gap_eV": 2.06, "stable_charges": [0, -1], "further_charges_may_be_stable": true, "transition_levels": [{"charges": "0/-1", "above_valence_band_eV": 0.91, "below_conduction_band_eV": 1.15, "kind": "hole localised at the defect"}], "formation_energy_with_fermi_level_at_valence_band_top_eV": {"+1": 1.51, "0": 0.98, "-1": 1.89}, "formation_energy_with_fermi_level_in_mid_gap_eV": 0.86, "growth_for_these_energies": {"favours_the_defect": "most", "chemical_potentials_from_elements_at_0_K_eV": {"As": -0.15, "Se": -0.49}, "in_equilibrium_with": ["elemental Ge", "solid Li₄GeSe₄ (structure by analogy)", "solid GeAsSe from the Materials Project"]}, "unpaired_electrons": {"0": 1, "-1": 0}}, "structure": {"cell": {"a": 6.873, "b": 8.739, "c": 10.722, "alpha": 74.21, "beta": 76.09, "gamma": 68.93}, "sites": [["Li", "1a", 0, 0, 0], ["Li", "1f", 0.5, 0, 0.5], ["Li", "2i", 0.0093, 0.3525, 0.6913], ["Li", "2i", 0.4697, 0.3136, 0.176], ["Ge", "2i", 0.0405, 0.0275, 0.2948], ["Ge", "2i", 0.0521, 0.742, 0.5962], ["Ge", "2i", 0.0674, 0.616, 0.947], ["Se", "2i", 0.231, 0.3289, 0.4197], ["Se", "2i", 0.2391, 0.1417, 0.0957], ["Se", "2i", 0.2438, 0.0181, 0.7482], ["Se", "2i", 0.2605, 0.6643, 0.0712], ["Se", "2i", 0.2735, 0.5305, 0.7441], ["Se", "2i", 0.2945, 0.7849, 0.3965]], "relaxed_in": "r²SCAN", "starting_structure": "a measured one from the Crystallography Open Database"}, "ground_state": {"method": "r²SCAN", "program": "our DFT code", "energy_above_hull_meV_per_atom": 0, "magnetic_order": "none"}, "notes_on_the_results": {"notes": ["Charges from +1 to −1 were calculated, in a supercell of 72 atoms whose images lie 11.8 Å apart. There, at one mean-value k-point, away from Γ, VASP relaxed eleven defect structures with PBEsol, and then, with r²SCAN, the best at each charge that the defect held. A relaxation stops, often at its first step in the second functional, once it is predicted to gain under 4 meV more in the first or 8 meV in the second, and that gain is counted. One that runs out of steps may have up to 50 meV left. The size correction (after Kumagai and Oba) uses a static permittivity of 11 to 22 by axis. Of three sites it is on the one that is lowest at a charge of −1, by 1.00 and 1.01 eV in PBEsol. Its other charges were started only there, and on another site its levels may differ. Of the six sites that Se has, only three were calculated.", "Aligned by the mean electrostatic potential, HSE06's valence-band top lies 0.30 eV below r²SCAN's, and its conduction-band bottom 0.20 eV above r²SCAN's, whose gap is 1.56 eV with the supercell's settings. Unless it is said below, a deep level stays put while those edges move, so its depth changes by that edge's shift.", "At the level (0/−1) the hole is localised on a single As (one with 2 Ge and 2 Li neighbours). Its energy is taken from the orbital that it empties, in the distorted cell with that orbital filled, since r²SCAN would spread it out, and moves with the valence-band top from r²SCAN to HSE06. In our tests holes that spread this far over their neighbours came out 0.2 to 0.3 eV too deep in a cell of the usual size. It isn't known whether the defect can turn positive, since no starting structure put a second hole into the first one's distortion.", "At a charge of −1, it has 2 Ge at 2.38 Å, where Se had 2 Ge at 2.40 Å. At a charge of 0 the defect has the localised hole. 51% of its orbital is on one As. The As's 2 bonds to Ge, of 2.38 Å, lengthen by 0.03 Å, and its 2 bonds to Li, of 2.93 to 3.07 Å, lengthen by between 0.32 and 0.43 Å.", "At a charge of +1 it or the atoms near it can rearrange, but the best such structure that was found misses being stable by 0.53 eV where it comes nearest: it has 2 Ge at 2.40 Å, where Se had 2 Ge at 2.40 Å.", "The following capture's numbers are only for information, and aren't settled, since the carrier is loosely trapped, and in GaN such a one's emission came out 0.8 eV too low. At a charge of 0 the defect can capture an electron from the conduction-band bottom, which frees 1.15 eV. The atoms then move, by 2.3 amu^½ Å in mass-weighted distance, and give 0.37 eV to phonons, so the emission peaks at 0.78 eV. Of that relaxation, 0.16 eV is the correction for the cell's size, mostly for the ions' polarisation beyond it. The motion and its forces are only those within the cell. By the forces that set off that motion, the phonons' mean energy is 25 meV, and so the Huang–Rhys factor is 15. That makes the band 0.23 eV wide at half its height in the cold, and 0.34 eV at 300 K. The two states' parabolas cross 0.41 eV up, which is the classical barrier to capture without light. Any error in HSE06's gap passes into these energies.", "By this method a hole also traps itself in the perfect crystal, by 0.41 eV, so no more than the rest of its depth binds it to the defect.", "With the Fermi level less than 0.17 eV below the conduction-band bottom its energy is below zero, so it would form until it had pushed the Fermi level back."]}, "run_times": {"this_property": ["Our DFT code, r²SCAN single point (24 atoms, 18 k-points): 18 s on 4 vCPUs (AMD EPYC).", "Our DFT code, HSE06 single point with band energies (24 atoms, 18 k-points, bands at 4 k-points): 3.5 min on 32 vCPUs (AMD EPYC).", "Our DFT code, r²SCAN single point with band energies (24 atoms, 48 k-points, bands at 4 k-points): 17 s on 16 vCPUs (AMD EPYC).", "Our DFT code, r²SCAN DFPT Γ-point phonons, permittivity and Born charges with their ground state (24 atoms, 30 k-points, further k-points of its own for the field's response): 5.2 min on 16 vCPUs (AMD EPYC).", "Our DFT code, r²SCAN DFPT Γ-point phonons with their ground state (24 atoms, 120 k-points): 8.8 min on 16 vCPUs (AMD EPYC).", "pydefect, finite-size charge corrections, 37 runs: 3 to 6 s each on 4 vCPUs (AMD EPYC), summing to 2.6 min.", "Its runs, timed or not, include those on the perfect crystal, and any on an element, but not those behind its hull of competing phases."]}}